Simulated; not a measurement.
{"formula": "KH3F4", "space_group": "R-3c", "property": "band gap", "method": {"name": "HSE06, without phonons or spin–orbit coupling, but for the values that name the coupling", "program": "dft"}, "values": {"band_gap_eV": 9.99, "gap_type": "direct", "valence_top_at": "Γ", "conduction_bottom_at": "Γ", "least_direct_gap_eV": 9.99, "band_gap_with_spin_orbit_eV": 9.98}, "structure": {"cell": {"a": 7.437, "c": 11.509}, "sites": [["K", "6b", 0, 0, 0], ["H", "18e", 0.1909, 0, 0.25], ["F", "6a", 0, 0, 0.25], ["F", "18e", 0.3226, 0, 0.25]], "relaxed_in": "r²SCAN", "starting_structure": "a measured one from the Crystallography Open Database"}, "ground_state": {"method": "r²SCAN", "program": "dft", "energy_above_hull_meV_per_atom": 0, "band_gap_eV": 8.53, "magnetic_order": "none"}, "notes_on_the_results": {"notes": ["The gap with spin–orbit coupling is HSE06's, less the 0.01 eV that the coupling takes from the gap in r²SCAN on this structure."], "on_the_method": {"known_error": "In our tests on 19 halides to which it gave over 6 eV, HSE06 was 2 eV narrower than the measured gap on average."}}, "run_times": {"this_property": ["HSE06 single point with band energies (16 atoms, 32 k-points, bands at 1 k-point): 10 s on 16 vCPUs (AMD EPYC).", "r²SCAN+SOC single point with band energies (16 atoms, 50 k-points, with a search for the band edges over many further k-points): 6 s on 16 vCPUs (AMD EPYC).", "Together these used 4.3 vCPU-minutes.", "Of these, the runs added for a study of the band edges with spin–orbit coupling (methods run: r²SCAN+SOC) used 96 vCPU-seconds.", "A calculation may also rest on runs that weren't added for it."]}}